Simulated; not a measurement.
{"step": "PO* → O* + P*", "face": "CoAl(110)", "about": "Part of a survey of atoms and small clusters of C, B, Si and P, some with N or O, which a precursor or co-reactant might leave in the thermal atomic layer deposition of CoAl on itself. The slab was cut from the crystal at rev-vdW-DF2's lattice (a = 2.839 Å), and is 6.2 Å thick, with its lowest 50% of atoms held and Al and Co outermost. It's the face that NiAl and RhAl have lowest in rev-vdW-DF2, and its surface energy is 5% above that of CoAl's own lowest, (210), at the middle of the film's range of chemical potentials. In rev-vdW-DF2's tests of this slab with Cl, CO and an adatom, a finer k-mesh than the energies' moved an energy of adsorption by up to 0.02 eV (0.8%), a wider cell (where the site was the same) by 0.006 eV (0.3%), and more held layers by 0.04 eV (1.9%), where the percentages are of those energies' mean size. The clean slab has no moment in rev-vdW-DF2, but r²SCAN+rVV10 has a magnetic state that is 41 meV an atom lower, which isn't used.", "method": "Plane-wave PAW DFT in our DFT code. rev-vdW-DF2 made the structures and vibrations, from starts that learned potentials proposed, and r²SCAN+rVV10, optB88-vdW and RPBE are single points on those structures. optB88-vdW is close kin to rev-vdW-DF2, so their agreement shows little, and RPBE has no dispersion, so it binds large fragments too weakly. A star marks what is adsorbed. Each fragment is alone in its cell on a clean face, where a film that grows is crowded and rough. Energies are electronic, with no zero-point energy unless they say so. The slab is Al32Co32, with its lowest 32 atoms held, in a cell of 0.91 nm² by 22.5 Å, with a dipole correction. Its k-mesh is 2×2 shifted for structures and 3×3 shifted for energies, which are extrapolated from a Gaussian smearing of 0.2 eV. Each energy had a search for lower electronic states. rev-vdW-DF2's also tested for a magnet, and the other methods have spin only where it found one. Wavenumbers are with the slab held still, so by the reduced mass the stretch of a bond to one of its atoms is too low, by up to about half where that atom is much the lighter. Reactants and products are each at their lowest found, and apart, from runs that aren't among those timed here. Atoms count as bonded within 1.22 times the sum of their covalent radii plus 0.1 Å, and hollows of different stacking aren't told apart.", "search": "The learned potential PET-MAD began 18 scans and 40 guesses with the bonds half made, and refined the lowest, which it also tried at 24 other places. Another learned potential climbed from 32 copies of the lowest tops. DFT tried 1 of the lowest paths, and a lower one may exist. Moves between sites and conformers are taken to be faster than the step. One calculator jumped between all these structures, which is the likely cause of any warning on its trajectory's energy.", "known_errors": ["Against 15 barriers of small molecules on Ru, Rh, Ir and NiAl, derived from measurements (three are those of functionals that match molecular beams, one of them RPBE), the mean absolute error was 0.41 eV (46% of the mean size) in rev-vdW-DF2, 0.50 (55%) in r²SCAN+rVV10, 0.35 (39%) in optB88-vdW and 0.16 (18%) in RPBE. On average rev-vdW-DF2 put the 7 from the gas 0.56 eV (77%) too low, the 5 splittings on the surface 0.29 eV (31%) too low and the 3 recombinations 0.28 eV (22%) too high. In rev-vdW-DF2, 29 differences between them of over 0.2 eV (0.87 on average) were 58% off, and 86% had the right sign. So rev-vdW-DF2 missed our pass mark (0.2 eV and 25%, with differences under 50% off and 85% right in sign). RPBE met it. Trends between faces are barely tested. No measured case had a halogen, a precursor or a large ligand, or was on Mo or a silicide.", "No measured case had B, Si, P, a bare cluster or a C–C scission, and the error in an energy of formation grows with each atom.", "A random 162 steps were searched again on PET-MAD alone, about three times as hard and from another seed. In rev-vdW-DF2 its top was over 0.1 eV lower (about 14% of a typical barrier) in 24, and that much higher in 11. Only 10 of the lower ones were converged saddles that lead to the products, and those were at most 0.5 eV lower.", "As a test of the program alone, VASP made r²SCAN+rVV10 single points on the same structures for 1099 steps of smaller fragments without spin. Its barriers differed from our DFT code's by a mean 0.004 eV (0.6% of their mean size), and by at most 0.03."], "outcome": "The top is a saddle that was converged on DFT's forces, with a negative curvature along its mode. DFT relaxations from its two sides gave the structures before and after it. Those could stop at 0.05 eV/Å, so either may be a shelf and no true minimum.", "top_above_the_reactants_eV": {"rev-vdW-DF2": 0.18, "r²SCAN+rVV10": 0.26, "optB88-vdW": 0.12, "RPBE": 0.5, "range": "0.38 eV, 143% of their mean size (0.14 eV without RPBE)"}, "reaction_energy_eV": {"rev-vdW-DF2": -0.53, "r²SCAN+rVV10": -0.55, "optB88-vdW": -0.62, "RPBE": -0.22, "range": "0.40 eV, 83% of their mean size (0.09 eV without RPBE)", "signs": "agree"}, "rates": {"about": "By transition-state theory, at kT/h over the highest in free energy of the top and the two sides, with no tunnelling, diffusion or count of equivalent paths. Where two fragments meet, a constant is per site, and is to be multiplied by both coverages. The adsorbate's atoms vibrate harmonically on a rigid slab, with imaginary modes and those under 50 cm⁻¹ raised to that, which understates the entropy of what is loosely bound.", "°C": [200, 300, 400], "forward": {"rev-vdW-DF2_zero_point_change_to_the_top_eV": -0.04, "rev-vdW-DF2_prefactor_over_the_top_at_300_°C_per_s": "2.1e+12", "log10_rate_constant_per_s": {"rev-vdW-DF2": [10.9, 11.1, 11.3], "r²SCAN+rVV10": [10.0, 10.5, 10.8], "optB88-vdW": [11.5, 11.6, 11.8], "RPBE": [7.5, 8.3, 8.9], "range": [4.0, 3.3, 2.9], "range_without_RPBE": [1.5, 1.1, 1.0]}}, "backward": {"rev-vdW-DF2_zero_point_change_to_the_top_eV": -0.03, "rev-vdW-DF2_prefactor_over_the_top_at_300_°C_per_s": "6.5e+12", "log10_rate_constant_per_s": {"rev-vdW-DF2": [5.6, 6.9, 7.8], "r²SCAN+rVV10": [4.5, 6.0, 7.0], "optB88-vdW": [5.1, 6.5, 7.5], "RPBE": [5.4, 6.7, 7.7], "range": [1.1, 0.9, 0.8], "range_without_RPBE": [1.1, 0.9, 0.8]}}}, "in_rev-vdW-DF2": {"apart": {"PO*": "P to 2 Al and 2 Co", "O*": "O to 2 Al and 1 Co", "P*": "P to 2 Al and 2 Co"}, "along_the_path": {"before": {"eV_against_the_top_on_the_structures_mesh": -0.05, "parting_O1–P2_Å": 1.7, "bonded": "O to 1 Al and 1 Co; P to 2 Al and 2 Co"}, "top": {"eV_against_the_top_on_the_structures_mesh": 0.0, "parting_O1–P2_Å": 1.97, "bonded": "O to 2 Al and 1 Co; P to 2 Al and 2 Co"}, "after": {"eV_against_the_top_on_the_structures_mesh": -0.62, "parting_O1–P2_Å": 3.2, "bonded": "O to 2 Al and 1 Co; P to 2 Al and 2 Co"}}, "at_the_top": {"bonds_to_the_slab_Å": {"O1–Al(s)": [1.88, 1.99], "O1–Co(s)": [2.04], "P2–Co(s)": [2.14, 2.23], "P2–Al(s)": [2.63, 2.73]}, "own_bonds_Å": {"O1–P2": 1.97}, "bader_charge_e": -1.43, "bader_charges_e": {"O1": -1.41, "P2": -0.02}, "work_function_eV": {"clean": 5.0, "with_it": 5.04}, "d_band_centre_of_the_bonded_atoms_when_clean_eV": -0.72, "largest_move_of_a_slab_atom_Å": 0.16, "wavenumbers_cm-1": "110i 196 215 328 349 433", "structure_Å": "O1 0.00 0.00 1.18; P2 -0.50 1.86 1.57; Al(s) -0.44 -1.61 0.09; Al(s) 1.32 0.60 -0.03; Co(s) -1.34 0.74 -0.17; Al(s) -2.20 3.05 -0.04; Co(s) 0.32 2.91 -0.11"}}, "run_times": ["a search for a fragment's poses with the learned potential PET-MAD (66 atoms): 177 s on 16 vCPUs (Intel Xeon).", "a search for a step's saddles with the learned potential PET-MAD (66 atoms): 789 s on 16 vCPUs (AMD EPYC).", "rev-vdW-DF2 search for a saddle and its ends in our DFT code, with the learned potential PET-MAD choosing the steps (66 atoms): 760 s on 16 vCPUs (AMD EPYC).", "rev-vdW-DF2 relaxation of a slab in our DFT code (64 atoms): 17 s on 16 vCPUs (AMD EPYC).", "rev-vdW-DF2 single point on a slab in our DFT code, with a search for lower electronic states, 3 runs (64 to 66 atoms): 11 to 382 s each on 16 vCPUs (AMD EPYC).", "r²SCAN+rVV10 single point on a slab in our DFT code, with a search for lower electronic states, 2 runs (64 to 66 atoms): 62 to 113 s each on 16 vCPUs (AMD EPYC, Intel Xeon).", "optB88-vdW single point on a slab in our DFT code, with a search for lower electronic states, 2 runs (64 to 66 atoms): 23 to 24 s each on 16 vCPUs (AMD EPYC).", "RPBE single point on a slab in our DFT code, with a search for lower electronic states, 2 runs (64 to 66 atoms): 15 to 65 s each on 16 vCPUs (AMD EPYC, Intel Xeon).", "searches for saddles and their ends with a learned potential, and not DFT (66 atoms): 10 s on one shared H100.", "rev-vdW-DF2 force constants of an adsorbate by finite differences in our DFT code (66 atoms): 149 s on 16 vCPUs (Intel Xeon)."]}